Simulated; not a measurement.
{"formula": "MnSe5", "space_group": "P2/m", "property": "band gap", "method": {"name": "HSE06, without phonons or spin–orbit coupling", "program": "dft", "known_error": "In our tests on 44 magnetic insulators of 3d metals, HSE06 missed the measured gap, mostly an edge of absorption, by 0.7 eV on average, and was usually too wide."}, "notes": ["Whether the gap is direct is judged in the zone of the magnetic cell, which is twice as large as the crystal's primitive cell and folds its bands.", "HSE06 can hold up moments and open a false gap in a compound that is really a metal, as many with one d electron or a mixed valence are.", "The remaining notes are on the crystal's structure and ground state.", "r²SCAN+rVV10 can choose the wrong magnetic order, or give one to a crystal that really has none."], "values": {"band_gap_eV": 0.45, "gap_type": "indirect", "least_direct_gap_eV": 0.62}, "structure": {"cell": {"a": 6.347, "b": 3.623, "c": 5.902, "beta": 91}, "sites": [["Mn", "1a", 0, 0, 0], ["Se", "1e", 0.5, 0.5, 0], ["Se", "2m", 0.3161, 0, 0.252], ["Se", "2n", 0.1472, 0.5, 0.7596]], "relaxed_in": "r²SCAN+rVV10", "starting_structure": "a calculated one from the Alexandria database"}, "ground_state": {"method": "r²SCAN+rVV10", "program": "dft", "energy_above_hull_meV_per_atom": 102, "band_gap_eV": 0.36, "magnetic_order": "antiferromagnetic"}, "run_times": {"this_property": ["HSE06 single point with band energies, 2 runs (12 atoms, 24 k-points, bands at 8 k-points, spin-polarised): 31 to 35 s each on 16 vCPUs (AMD EPYC).", "PBEsol+U single point, 6 runs (12 atoms, 12 k-points, spin-polarised): 7 to 9 s each on 4 vCPUs (AMD EPYC), summing to 50 s.", "PBEsol+U search for the lowest filling of the orbitals (12 atoms, 12 k-points, spin-polarised, light settings): 7 s on 4 vCPUs (AMD EPYC).", "Together these used 21 vCPU-minutes."]}}